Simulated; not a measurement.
{"formula": "Cu2P2O7", "space_group": "C2/m", "property": "phonon spectrum", "method": {"name": "harmonic phonons by finite displacements in r²SCAN", "program": "Our DFT code for the forces and phonopy 4.13 for the interpolation, with our own scripts for the force constants and sums", "known_error": "In our tests of r²SCAN, 11 of 136 crystals with a measured structure had an imaginary mode, and in 7 crystals whose lowest mode was at 20i to 73i cm⁻¹, VASP's lay within 9 cm⁻¹ of it."}, "notes": ["The force constants are from frozen waves at 6 distinct wavevectors, on a superlattice that is at least 9 Å across.", "The LO–TO splitting is from Born charges and ε∞ found by perturbation theory in our DFT code with PBEsol+U, on the crystal as relaxed in PBEsol+U, with a U of 7 eV on Cu, so the longitudinal modes and the highest frequency are less sure than the rest.", "The optical frequencies at Γ are without the shift of the longitudinal modes.", "The zone's boundary is listed only where a wave doubles the cell.", "The dispersion's lines are in the reciprocal axes of the conventional cell, and run from Γ up to the wave that doubles the primitive cell. A point with * is interpolated, which is least sure for the lowest branches, and can make a real mode imaginary. At ζ = 0 the longitudinal modes have their shift for that direction. On a superlattice under 10 Å across, a low mode with * can be off by half or more, as one was in our test of HfVGe.", "A negative frequency is an imaginary one.", "Wavevectors q are in the reciprocal axes of the conventional cell. After ≡ comes the shortest equivalent one.", "The remaining notes are on the crystal's structure and ground state.", "r²SCAN can choose the wrong magnetic order, or give one to a crystal that really has none."], "caution": "Some of these results are doubtful; see the notes after them.", "structure": {"cell": {"a": 6.947, "b": 8.122, "c": 4.576, "beta": 110.08}, "sites": [["Cu", "4g", 0, 0.3118, 0], ["P", "4i", 0.199, 0, 0.4085], ["O", "2c", 0, 0, 0.5], ["O", "4i", 0.3786, 0, 0.7224], ["O", "8j", 0.2018, 0.1551, 0.2275]], "relaxed_in": "r²SCAN", "starting_structure": "a calculated one from the Materials Project"}, "values": {"has_imaginary_modes": true, "most_imaginary_frequency_cm-1": -56, "most_imaginary_at": "q = (0, 0, 1/2)", "highest_frequency_cm-1": 1223, "optical_frequencies_at_gamma_cm-1": [71, 85, 91, 147, 153, 203, 208, 212, 314, 317, 352, 355, 391, 401, 402, 421, 452, 499, 528, 529, 577, 594, 717, 931, 1025, 1042, 1078, 1106, 1123, 1131], "highest_longitudinal_frequency_at_gamma_cm-1": 1223, "frequencies_at_zone_boundary_cm-1": {"q = (0, 0, 1/2)": [-56, 94, 111, 112, 129, 135, 158, 199, 209, 263, 266, 274, 290, 312, 348, 355, 368, 373, 425, 443, 507, 533, 546, 593, 612, 724, 966, 982, 1074, 1109, 1112, 1134, 1176], "q = (1, 0, 1/2)": [-42, 82, 84, 89, 107, 117, 138, 140, 190, 199, 213, 299, 333, 350, 371, 386, 394, 395, 423, 426, 502, 530, 548, 585, 588, 726, 982, 990, 1057, 1091, 1120, 1122, 1161], "q = (1/2, 1/2, 1/2)": [-38, 90, 92, 100, 121, 132, 163, 189, 196, 219, 250, 289, 304, 330, 335, 382, 387, 400, 407, 429, 511, 539, 556, 595, 604, 719, 935, 1029, 1073, 1083, 1116, 1124, 1175], "q = (1, 0, 0) ≡ (0, 1, 0)": [36, 74, 100, 109, 128, 150, 164, 183, 215, 251, 258, 268, 283, 315, 346, 369, 382, 402, 407, 440, 496, 517, 543, 588, 631, 730, 937, 1033, 1043, 1100, 1114, 1115, 1188], "q = (1/2, 1/2, 0)": [39, 60, 88, 110, 118, 137, 142, 173, 204, 228, 254, 258, 302, 342, 369, 378, 384, 401, 408, 446, 506, 514, 577, 588, 614, 712, 972, 1003, 1056, 1083, 1114, 1123, 1197]}, "dispersion_cm-1": {"(ζ, 0, 0)": {"ζ = 0": [0, 0, 0, 71, 87, 91, 153, 156, 203, 208, 212, 314, 325, 352, 355, 391, 401, 402, 421, 452, 501, 529, 577, 593, 594, 717, 980, 1025, 1055, 1078, 1123, 1131, 1169], "ζ = 1/2*": [52, 59, 82, 100, 113, 137, 158, 163, 180, 218, 247, 270, 327, 352, 354, 376, 388, 403, 406, 446, 506, 510, 587, 587, 610, 719, 973, 1013, 1053, 1091, 1105, 1150, 1166], "ζ = 1": [36, 74, 100, 109, 128, 150, 164, 183, 215, 251, 258, 268, 283, 315, 346, 369, 382, 402, 407, 440, 496, 517, 543, 588, 631, 730, 937, 1033, 1043, 1100, 1114, 1115, 1188]}, "(0, ζ, 0)": {"ζ = 0": [0, 0, 0, 74, 85, 91, 147, 153, 208, 212, 219, 314, 317, 352, 355, 391, 401, 417, 421, 464, 499, 528, 529, 577, 617, 717, 931, 1025, 1042, 1078, 1106, 1131, 1223], "ζ = 1/4*": [-5, 49, 67, 73, 96, 101, 145, 165, 192, 205, 239, 308, 312, 350, 356, 391, 399, 408, 416, 460, 499, 527, 530, 580, 619, 719, 932, 1027, 1042, 1082, 1106, 1130, 1219], "ζ = 1/2*": [24, 57, 79, 96, 112, 144, 167, 183, 183, 193, 262, 290, 294, 348, 351, 382, 396, 398, 411, 451, 496, 523, 535, 585, 624, 723, 934, 1031, 1042, 1091, 1103, 1124, 1209], "ζ = 1": [36, 74, 100, 109, 128, 150, 164, 183, 215, 251, 258, 268, 283, 315, 346, 369, 382, 402, 407, 440, 496, 517, 543, 588, 631, 730, 937, 1033, 1043, 1100, 1114, 1115, 1188]}, "(0, 0, ζ)": {"ζ = 0": [0, 0, 0, 71, 91, 104, 151, 153, 203, 208, 212, 314, 352, 355, 355, 395, 401, 402, 421, 452, 507, 529, 529, 577, 594, 717, 938, 1025, 1078, 1105, 1123, 1131, 1170], "ζ = 1/4*": [-39, 52, 89, 113, 119, 137, 149, 156, 187, 218, 250, 301, 333, 335, 351, 369, 381, 394, 422, 447, 514, 529, 534, 591, 599, 721, 949, 1007, 1076, 1107, 1116, 1134, 1174], "ζ = 1/2": [-56, 94, 111, 112, 129, 135, 158, 199, 209, 263, 266, 274, 290, 312, 348, 355, 368, 373, 425, 443, 507, 533, 546, 593, 612, 724, 966, 982, 1074, 1109, 1112, 1134, 1176]}}, "density_of_states": {"bin_width_cm-1": 100, "percent_of_modes": [8, 17, 10, 17, 8, 12, 3, 3, 0, 4, 8, 10, 0], "percent_imaginary": 1.5}, "mean_frequency_cm-1": null, "zero_point_energy_meV_per_atom": null, "vibrational_entropy_J_per_K_mol_atoms": null, "isochoric_heat_capacity_J_per_K_mol_atoms": null}, "ground_state": {"method": "r²SCAN", "program": "our DFT code", "energy_above_hull_meV_per_atom": 0, "magnetic_order": "antiferromagnetic"}, "notes_on_the_results": {"notes": ["There are imaginary modes at 3 of the 6 wavevectors that were calculated. The lowest calculated mode is 56i cm⁻¹ at q = (0, 0, 1/2). It has 55% of its kinetic energy on O and 42% on Cu. O moves furthest. So the crystal would distort at 0 K, unless zero-point motion prevents it. Heat can make such a structure stable, which harmonic phonons can't show.", "The sums over the modes don't count as values, since they need every mode to be real. With every imaginary mode, which is 1.5% of all, taken as a real one of the same size, the sums over the zone give a mean frequency of 481 cm⁻¹, a zero-point energy of 89.5 meV per atom, and at 298 K an entropy of 18.2 and a heat capacity of 16.5 J/(K·mol of atoms). The lowest gap in the spectrum runs from 464 to 492 cm⁻¹.", "The forces are those of its calculated antiferromagnetic order at 0 K.", "The remaining notes are on the crystal's structure and ground state.", "The crystal's relaxation began in space group C2 with 11 atoms in the primitive cell, and ended within 0.03 Å of the higher symmetry of space group C2/m.", "Without a U, the gap in r²SCAN of a compound with moments on an open d shell can be several times too narrow."]}, "run_times": {"this_property": ["Our DFT code, r²SCAN single point, 90 runs (spin-polarised): from 10 s (22 atoms, 96 k-points) to 64 s (44 atoms, 48 k-points) on 16 vCPUs, summing to 45 min.", "Our DFT code, PBEsol+U single point, 4 runs (22 atoms, spin-polarised): from 11 s (24 k-points, light settings) to 39 s (40 k-points) on 4 vCPUs (Intel Xeon), summing to 1.7 min.", "Our DFT code, PBEsol+U search for the lowest filling of the orbitals, 2 runs (22 atoms, 12 k-points, spin-polarised, light settings): 23 to 25 s each on 4 vCPUs (Intel Xeon).", "Our DFT code, PBEsol+U relaxation, 2 runs (22 atoms, spin-polarised): 21 s (40 k-points, 8 steps) and 31 s (162 k-points, 2 steps) on 16 vCPUs (Intel Xeon).", "Our DFT code, PBEsol+U single point with band energies, 3 runs (22 atoms, 162 k-points, spin-polarised): from 13 s (bands at 10 k-points) to 61 s (bands at 110 k-points) on 16 vCPUs, summing to 1.7 min.", "Our DFT code, PBEsol+U DFPT permittivity and Born charges with their ground state (22 atoms, 60 k-points, further k-points of its own for the field's response, spin-polarised): 24 s on 16 vCPUs (AMD EPYC).", "phonopy, phonon spectrum and thermal properties from given force constants (11 atoms): 4 s on 4 vCPUs (AMD EPYC).", "phonopy, phonon density of states from given force constants (11 atoms): 2 s on 4 vCPUs (AMD EPYC).", "phonopy, phonon dispersion from given force constants (11 atoms): 1 s on 4 vCPUs (AMD EPYC).", "Together these used 13 vCPU-hours."]}}